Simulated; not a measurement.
{"formula": "C18H48Ge4Si", "space_group": "R3", "property": "refractive index and optical absorption", "method": {"name": "r²SCAN+rVV10 by independent particles, moved to HSE06's gap, without excitons, local fields, phonons or spin–orbit coupling", "program": "dft", "known_error": "In our tests on three crystals of molecules or rare-gas atoms the refractive index was 6 to 9% too high, partly because their relaxed cells are denser than the measured ones."}, "notes": ["The onsets rest on HSE06's gap, which is too narrow in such crystals, and leave out excitons, which lower a real edge and so take back much of that error, or reverse it. In our two tests, that gap lay 0.3 and 0.4 eV above the measured edge of absorption.", "The remaining notes are on the crystal's structure and ground state.", "In a crystal of molecules, the gap in r²SCAN+rVV10 was typically 35 to 45% narrower than by G₀W₀ in our tests."], "structure": {"cell": {"a": 14.343, "c": 10.739}, "sites": [["Ge", "3a", 0, 0, -0.0012], ["Ge", "9b", 0.0618, 0.8854, 0.09], ["Si", "3a", 0, 0, 0.776], ["C", "9b", 0.0216, 0.1362, 0.7238], ["C", "9b", 0.0323, 0.8686, 0.2694], ["C", "9b", 0.0511, 0.269, 0.0693], ["C", "9b", 0.0534, 0.1646, 0.587], ["C", "9b", 0.078, 0.6724, 0.689], ["C", "9b", 0.1879, 0.4435, 0.421], ["H", "9b", 0.0126, 0.7385, 0.9239], ["H", "9b", 0.0256, 0.6947, 0.0738], ["H", "9b", 0.039, 0.8707, 0.5641], ["H", "9b", 0.0454, 0.2853, 0.9712], ["H", "9b", 0.0542, 0.1118, 0.314], ["H", "9b", 0.063, 0.2436, 0.5653], ["H", "9b", 0.0766, 0.8331, 0.3115], ["H", "9b", 0.0886, 0.1957, 0.7811], ["H", "9b", 0.1015, 0.3455, 0.117], ["H", "9b", 0.1021, 0.4059, 0.7764], ["H", "9b", 0.1144, 0.008, 0.5241], ["H", "9b", 0.1083, 0.3769, 0.396], ["H", "9b", 0.1237, 0.7597, 0.7004], ["H", "9b", 0.1848, 0.1314, 0.2868], ["H", "9b", 0.2007, 0.4361, 0.52], ["H", "9b", 0.1848, 0.7526, 0.3695]], "relaxed_in": "r²SCAN+rVV10", "starting_structure": "a measured one from the Crystallography Open Database"}, "values": {"refractive_index_at_long_wavelengths": 1.69, "electronic_permittivity": 2.87, "refractive_index_at_589_nm": 1.72, "birefringence_at_long_wavelengths": 0.003, "birefringence_at_589_nm": 0.004, "abbe_number": 35, "onset_of_direct_absorption_at_1_per_μm_eV": 5.77, "onset_above_band_gap_eV": 0.1, "onset_of_direct_absorption_at_10_per_μm_eV": 6.09, "direct_absorption_at_589_nm_per_μm": 0, "efficiency_of_an_ideal_solar_cell_0.5_μm_thick_by_direct_absorption_percent": 0.0}, "ground_state": {"method": "r²SCAN+rVV10", "program": "dft", "energy_above_hull_meV_per_atom": 68, "magnetic_order": "none"}, "notes_on_the_results": {"notes": ["Every transition is moved up by 0.76 eV, which makes the least direct gap 5.75 eV, as in HSE06. The band gap in HSE06 is 5.67 eV, and without phonons nothing is absorbed between the two.", "The transition across r²SCAN+rVV10's least direct gap, at Γ, is allowed: its Kane energy 2|p|²/m is 1.21 eV, as a mean over polarisations (1.8 across c and 0.00 along c). That is summed over the 2 transitions within about 0.03 eV of the lowest.", "Some polarisation reaches 1 per μm at 5.76 eV, and at 5.88 eV all of them do, a spread of 0.12 eV. By axis, it is first reached at 5.76 eV across c and 5.88 eV along c.", "Up to 13 eV, the mean ε₂, smoothed by 0.1 eV, has 5 peaks, of which the lowest in energy and the most prominent are 4.4 at 6.4 eV, 3.7 at 6.8 eV, 2.4 at 7.5 eV and 3.1 at 10.2 eV."]}, "run_times": {"this_property": ["HSE06 single point with band energies (71 atoms, 2×2×2 k-mesh, bands at 1 k-point): 37 s on 16 vCPUs (Intel Xeon).", "r²SCAN+rVV10 single point with independent-particle optics (71 atoms, 3×3×3 k-mesh, 252 bands, k·p interpolation between the k-points): 74 s on 16 vCPUs (Intel Xeon).", "r²SCAN+rVV10 single point with independent-particle optics (71 atoms, 3×3×3 k-mesh, 1 k-point for the optics, 111 empty bands): 32 s on 16 vCPUs (Intel Xeon).", "Together these used 38 vCPU-minutes."]}}